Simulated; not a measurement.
{"formula": "FeSb(PO4)2", "space_group": "P2_1/m", "property": "altermagnetism and spin splitting", "method": {"name": "r²SCAN+U+rVV10 (U = 2.5 eV on Fe)", "program": "dft", "known_error": "Its classing of a given order agreed with a second analysis for all 137 antiferromagnets in our tests, so it is as sure as the calculated order and structure."}, "notes": ["The values leave out spin–orbit coupling.", "The remaining notes are on the crystal's structure and ground state.", "In our tests on oxides, the gap in r²SCAN with a U missed measured ones by 0.5 eV on average, and was about as often too wide as too narrow.", "r²SCAN+U+rVV10 can choose the wrong magnetic order, or give one to a crystal that really has none."], "caution": "The crystal's structure or ground state is in some doubt; see the notes after the results.", "structure": {"cell": {"a": 4.86, "b": 6.319, "c": 9.874, "beta": 99.29}, "sites": [["Fe", "2e", 0.1522, 0.25, 0.2087], ["Sb", "2e", 0.2713, 0.25, 0.6723], ["P", "2e", 0.7583, 0.25, 0.3966], ["P", "2e", 0.854, 0.25, 0.8918], ["O", "2e", 0.1538, 0.25, 0.8553], ["O", "2e", 0.442, 0.25, 0.3724], ["O", "2e", 0.8603, 0.25, 0.5501], ["O", "2e", 0.8852, 0.25, 0.0479], ["O", "4f", 0.1166, 0.5678, 0.6798], ["O", "4f", 0.3025, 0.55, 0.1694]], "relaxed_in": "r²SCAN+U+rVV10 (U = 2.5 eV on Fe)", "starting_structure": "a calculated one from the Materials Project"}, "values": {"is_altermagnet": false, "largest_spin_moment_within_a_sphere_μB": 3.93}, "ground_state": {"method": "r²SCAN+U+rVV10", "program": "dft", "energy_above_hull_meV_per_atom": 44, "magnetic_order": "antiferromagnetic"}, "notes_on_the_results": {"notes": ["In the calculated order, spins are parallel out to 4.86 Å, and opposed in half of the Fe–Fe pairs at 5.21 Å and in all at 6.32 Å. The real crystal's pattern can be another.", "It isn't an altermagnet, since a translation takes one spin's atoms to the other's, which makes the two spins' bands the same at every k-point. None of the orders that were searched is one.", "The remaining notes are on the crystal's structure and ground state.", "The crystal's relaxation moved far from the starting structure.", "The crystal's strongest bonds, judged by their lengths, formed layers before its relaxation, and now form a three-dimensional network."]}}